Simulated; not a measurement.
{"formula": "Ba4OSe2S", "space_group": "Imma", "property": "effective masses", "method": {"name": "r²SCAN+rVV10 without spin–orbit coupling or phonons, as the bare bands' conductivity masses, averaged over each edge's carriers at 300 K", "program": "The DFT code and BoltzTraP2 26.3.1", "known_error": "In our tests against HSE06 with spin–orbit coupling, r²SCAN's mean masses were 8% off for the electrons of 12 semiconductors and 13% off for the holes of nine, which were mostly too light."}, "notes": ["A carrier's mass is the harmonic mean over directions.", "The distance to the next band is the least at one k-point, among the states within 0.1 eV of the edge.", "The remaining notes are on the crystal's structure and ground state.", "The gap in r²SCAN+rVV10 is typically 20 to 30% too narrow, by our tests."], "values": {"electron_mass_mₑ": 0.46, "electron_masses_by_direction_mₑ": {"along b": 0.35, "along a": 0.35, "along c": 1.3}, "electron_density_of_states_mass_mₑ": 0.55, "effective_density_of_conduction_states_at_300_K_per_cm3": 1e+19, "conduction_bottom_at": "Γ", "distance_to_the_next_conduction_band_eV": 0.06, "hole_mass_mₑ": 1.1, "hole_masses_by_direction_mₑ": {"along a": 0.59, "along b": 1.4, "along c": 3.6}, "hole_density_of_states_mass_mₑ": 1.5, "effective_density_of_valence_states_at_300_K_per_cm3": 4.6e+19, "valence_top_at": "Γ", "distance_to_the_next_valence_band_eV": 0.01}, "structure": {"cell": {"a": 8.932, "b": 8.907, "c": 12.536}, "sites": [["Ba", "8h", 0, 0.0202, 0.2527], ["Ba", "8i", 0.2446, 0.25, 0.4786], ["O", "4c", 0.25, 0.25, 0.25], ["Se", "4a", 0, 0, 0], ["Se", "4d", 0.25, 0.25, 0.75], ["S", "4b", 0, 0, 0.5]], "relaxed_in": "r²SCAN+rVV10", "starting_structure": "a calculated one from the Alexandria database"}, "ground_state": {"method": "r²SCAN+rVV10", "program": "dft", "energy_above_hull_meV_per_atom": 115, "magnetic_order": "none"}, "run_times": {"this_property": ["r²SCAN+rVV10 single point with band energies, 6 runs (16 atoms, 3×3×3 k-mesh): from 10 s (bands at 27 k-points) to 33 s (bands at 320 k-points) on 16 vCPUs (AMD EPYC), summing to 2.5 min.", "BoltzTraP2, band interpolation and Boltzmann transport (16 atoms, 11 bands, 516 irreducible k-points): 20 s on 4 vCPUs (AMD EPYC).", "Together these used 42 vCPU-minutes."]}}